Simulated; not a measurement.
{"series": "Al in place of the X (X is the site's own atom), at the dangling bond that H102 leaves in a stack of HfO₂/SiO₂ on Si(001), and in stacks of the same bonding, by the channel's share of Ge", "what_changes": "the channel's share of Ge", "about": "These values are gathered from the members' own records, and the series may have further members that aren't given here. A pair of members is compared in the methods that have both. The methods disagree on it if two put it in opposite orders, each by more than any stated margin, and it's otherwise too close to tell if one is within that margin. Signs are counted likewise. A percentage is null where the mean size is within the margin. Agreement between methods doesn't show that they're right.", "quantities": [{"quantity": "the energy that passivation takes up, in eV, with atoms exchanged with their elements and the Fermi level at mid-gap in the material that each member names", "methods_and_checks": [{"for": ["0%: a dangling bond on Si, backed by two Si and one O, with Si"], "about": "Plane-wave PAW DFT, with waves that fade out about a cutoff of 510 eV and end at 561, the one k-point (¼, ¼, ¼) and 0.01 eV of Gaussian smearing. The meta-GGA r²SCAN and the screened hybrid HSE06 each relaxed all the atoms, at a fixed lattice. The learned potential PET-MAD proposed the forms. Each defect is in its lowest held charge, and a group such as OH is whole unless a note says otherwise. A layer's band edges are calculated apart, in the same functional on a k-mesh, and lined up by the potential at its inner atoms. They are the bulk material's, and lack a thin layer's confinement, though a monolayer's are those of the lone sheet. A crystal's have r²SCAN's shift from spin–orbit coupling, which nothing else has, and a glass's lie in the tails of its bands. Against 10 measured activation energies of H₂'s reaction with dangling bonds and of the H's loss, with zero-point terms, HSE06 was 0.35 eV off on average (16% of their size). That missed our marks, but beat predicting no change between like cases. The others' mean misses were: HISS 0.36 eV (17%), r²SCAN 0.39 eV (18%). At the Si and Ge of a channel, its barriers counted from H₂ in the gas were on average 0.33 eV too low (21%), and its energies to free an H atom 0.48 eV too high (18%). Some of the measured barriers count from H₂ dissolved in the oxide, which could move that first error by 0.1 eV (6%) either way. Those are all in Si, SiGe, SiC or SiO₂, and no other material's, passivant's or step's energy was checked. r²SCAN's anharmonic X–H stretches were on average 2.6% from 12 measured ones, some of them on free surfaces. That failed our check, as it did no better between like cases than predicting no change. Against 10 measured levels of dangling bonds at Si and SiC under SiO₂, HSE06 was 0.58 eV off on average (28% of the gap). That failed our check, as it did no better between like cases than predicting no change. On Si its +1/0 levels were on average 0.31 eV too low (28%), and its 0/−1 levels 0.13 eV too high (12%). On SiC those of a C adatom over a second-layer C, which may not be the measured centre, were 2.01 eV too high (62%). Against 46 measured levels of main-group defects in bulk crystals, placed in the middle of such stacks' channels, HSE06 gave a value for 43, and was 0.13 eV off on average (7% of the gap). That missed our marks, but beat predicting no change between like cases. Against 24 measured levels of transition metals placed likewise, HSE06 was 0.18 eV off on average (13% of the gap). That passed our check. Against 9 measured levels in insulators, which are less surely assigned, HSE06 gave a value for 7, and was 0.54 eV off on average (8% of the insulator's calculated gap), mostly too low. That missed our marks, but beat predicting no change between like cases. Against 36 measured valence offsets at insulators, HSE06 was 0.73 eV off on average (36% of their size), mostly too low. That missed our marks, but beat predicting no change between like cases. HSE06's isotropic hyperfine couplings were a median of 22% from 9 measured ones. That missed our marks, but beat predicting no change between like cases. For HfO₂/SiO₂ on Si(001), the HSE06 barrier for holes from Si into amorphous SiO₂, as a mean over its interfaces, is 0.61 eV (14%) under the median of 4 laboratories' measurements. For HfO₂/SiO₂ on Si(001), the HSE06 barrier for holes from amorphous HfO₂ into amorphous SiO₂, as a mean over its interfaces, is 0.54 eV (53%) under the median of 2 laboratories' measurements. For HfO₂/SiO₂ on Si(001), the HSE06 barrier for electrons from the valence edge of Si into amorphous SiO₂, as a mean over its interfaces, is 0.63 eV (15%) under the median of 2 laboratories' measurements. "}, {"for": ["25%: a dangling bond on Si, backed by one Ge, one O and one Si, with Si₀.₇₅Ge₀.₂₅"], "about": "Plane-wave PAW DFT, with waves that fade out about a cutoff of 510 eV and end at 561, the one k-point (¼, ¼, ¼) and 0.01 eV of Gaussian smearing. The meta-GGA r²SCAN and the screened hybrid HSE06 each relaxed all the atoms, at a fixed lattice. The learned potential PET-MAD proposed the forms. Each defect is in its lowest held charge, and a group such as OH is whole unless a note says otherwise. A layer's band edges are calculated apart, in the same functional on a k-mesh, and lined up by the potential at its inner atoms. They are the bulk material's, and lack a thin layer's confinement, though a monolayer's are those of the lone sheet. A crystal's have r²SCAN's shift from spin–orbit coupling, which nothing else has, and a glass's lie in the tails of its bands. Against 10 measured activation energies of H₂'s reaction with dangling bonds and of the H's loss, with zero-point terms, HSE06 was 0.35 eV off on average (16% of their size). That missed our marks, but beat predicting no change between like cases. The others' mean misses were: HISS 0.36 eV (17%), r²SCAN 0.39 eV (18%). At the Si and Ge of a channel, its barriers counted from H₂ in the gas were on average 0.33 eV too low (21%), and its energies to free an H atom 0.48 eV too high (18%). Some of the measured barriers count from H₂ dissolved in the oxide, which could move that first error by 0.1 eV (6%) either way. Those are all in Si, SiGe, SiC or SiO₂, and no other material's, passivant's or step's energy was checked. r²SCAN's anharmonic X–H stretches were on average 2.6% from 12 measured ones, some of them on free surfaces. That failed our check, as it did no better between like cases than predicting no change. Against 10 measured levels of dangling bonds at Si and SiC under SiO₂, HSE06 was 0.58 eV off on average (28% of the gap). That failed our check, as it did no better between like cases than predicting no change. On Si its +1/0 levels were on average 0.31 eV too low (28%), and its 0/−1 levels 0.13 eV too high (12%). On SiC those of a C adatom over a second-layer C, which may not be the measured centre, were 2.01 eV too high (62%). Against 46 measured levels of main-group defects in bulk crystals, placed in the middle of such stacks' channels, HSE06 gave a value for 43, and was 0.13 eV off on average (7% of the gap). That missed our marks, but beat predicting no change between like cases. Against 24 measured levels of transition metals placed likewise, HSE06 was 0.18 eV off on average (13% of the gap). That passed our check. Against 9 measured levels in insulators, which are less surely assigned, HSE06 gave a value for 7, and was 0.54 eV off on average (8% of the insulator's calculated gap), mostly too low. That missed our marks, but beat predicting no change between like cases. Against 36 measured valence offsets at insulators, HSE06 was 0.73 eV off on average (36% of their size), mostly too low. That missed our marks, but beat predicting no change between like cases. HSE06's isotropic hyperfine couplings were a median of 22% from 9 measured ones. That missed our marks, but beat predicting no change between like cases. For HfO₂/SiO₂ on Si₀.₇₅Ge₀.₂₅(001), the HSE06 barrier for holes from amorphous HfO₂ into amorphous SiO₂, as a mean over its interfaces, is 0.54 eV (53%) under the median of 2 laboratories' measurements. "}], "members": [{"member": "0%: a dangling bond on Si, backed by two Si and one O, with Si", "HSE06": -0.91, "HISS": -0.96, "r²SCAN": -0.86}, {"member": "25%: a dangling bond on Si, backed by one Ge, one O and one Si, with Si₀.₇₅Ge₀.₂₅", "HSE06": -1.02, "HISS": -1.08, "r²SCAN": -0.99}], "agreement": {"margin": 0.05, "all methods": {"on_each_member's_sign": {"agree": 2, "disagree": 0}, "on_each_pair's_order": {"agree": 1, "disagree": 0}}, "HISS against HSE06": {"on_each_member's_sign": {"agree": 2, "disagree": 0}, "on_each_pair's_order": {"agree": 1, "disagree": 0}, "mean_difference": -0.055, "mean_absolute_difference_as_percent_of_the_mean_size": 5.7, "mean_absolute_difference_in_changes_between_members_as_percent_of_their_mean_size": 9.1}, "r²SCAN against HSE06": {"on_each_member's_sign": {"agree": 2, "disagree": 0}, "on_each_pair's_order": {"agree": 1, "disagree": 0}, "mean_difference": 0.04, "mean_absolute_difference_as_percent_of_the_mean_size": 4.1, "mean_absolute_difference_in_changes_between_members_as_percent_of_their_mean_size": 18.2}}}]}